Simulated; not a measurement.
{"material": "WN on ZnTe(001)", "family": "metallic compounds on III–V and II–VI semiconductors", "design": {"semiconductor": "ZnTe", "face": "(001)", "contact": "WN"}, "name": "WN on ZnTe(001)", "semiconductor": "ZnTe", "semiconductor_face": "(001)", "contact": "WN", "contact_structure": "WC type", "contact_space_group": "P-6m2", "spin": "none, so any magnetic order is left out", "terminating_element": null, "segregated_element": null, "method": "Periodic cells of alternating semiconductor and contact, each with two interfaces and its own orientation of the contact, which takes the strain. The learned potential PET-MAD chose each cell's endings and arrangement. Our DFT code then relaxed all but the semiconductor's middle in r²SCAN (PAW, 480 eV). A barrier joins r²SCAN's Fermi level to the bulk's HSE06 band edges through the electrostatic potential in that middle, with spin–orbit coupling in the valence edge. It and the interface energy are means of the cell's two interfaces. The interface energy is against the bulk semiconductor and the strained contact, whose strain energy is the learned potential's, at the chemical potentials given, which are in the middle of any range that is left free, and against the pure element for any added atoms. That with no reservoir has each cell at the potentials that favour it least, of those that the two crystals allow. A relaxation has settled once its forces are under 0.12 eV/Å and the next step promises under 0.03 eV, or once they are under 0.35 eV/Å and two steps have gained under 0.03 eV.", "check_against_measurements": {"summary": "This method failed its comparison with measurements on such contacts. Against 47 published barriers of cleanly laid contacts on III–V crystals, nearly all pure metals and two on an antimony-covered face, it was 0.30 eV off (root mean square), and 0.19 eV too low on average. The difference between two contacts on one crystal was 0.22 eV off, which is worse than the 0.17 eV of predicting none, though the difference between two semiconductors under one metal did beat that. These compounds, the ordered alloys and interface energies are unchecked. So these values are this method's, and aren't known to be a real contact's.", "properties": {}}, "notes": ["every interface is clean and at 0 K; the search lets the outer 3 to 4 Å of each crystal mix, which for a reactive metal can take up most or all of the contact, as that may be only 11 Å thick", "the search is short and can miss the lowest arrangement, and the barriers have no image lowering or band bending", "the k-mesh is shifted to leave out the zone's centre, so states at a band's very edge aren't sampled; a negative barrier means that the Fermi level lies in the band, and its size is rough", "VASP supplied the band edges' small steps from the k-mesh to the true extrema, and the spin–orbit shift", "the comparison with measurements above has no II–VI crystal; in a separate one, electron barriers on ZnS, ZnTe and CdTe were nearly 0.4 eV too low"], "electron_barrier_eV": 1.28, "hole_barrier_eV": 0.67, "hse06_band_gap_eV": 1.96, "interface_energy_J_per_m2": 0.3, "interface_energy_with_no_reservoir_J_per_m2": 0.4, "values_are": "means over the cells", "cells_without_a_result": 0, "barrier_standard_error_eV": 0.24, "barrier_standard_error_is": "from the difference between a cell's two interfaces", "chemical_potentials_against_the_elements_eV": {"Zn": -0.57, "Te": -0.57, "W": -0.16, "N": -0.16}, "cells": [{"contact_face": "(10-10)", "contact_strains_percent": [1.1, -0.4], "area_angstrom2": 74.8, "formula": "N54Te32W48Zn32", "electron_barrier_eV": 1.18, "hole_barrier_eV": 0.78, "interface_energy_J_per_m2": 0.3, "rough_electron_barriers_at_the_semiconductors_upper_and_lower_faces_from_the_field_in_its_middle_eV": [1.38, 0.99], "k_mesh": [4, 4, 1], "largest_force_eV_per_angstrom": 0.097, "relaxation_settled": true, "thickest_mixed_layer_angstrom": 0.0, "contact_atoms": 102, "contact_atoms_over_3.6_angstrom_from_the_semiconductors": 77, "structure_from_the_learned_potential": {"lattice_angstrom": [[8.647, 0.0, 0.0], [0.0, 8.647, 0.0], [-0.819, -4.272, 39.636]], "species": ["W", "W", "W", "W", "W", "W", "W", "W", "W", "N", "N", "N", "N", "N", "N", "N", "N", "N", "W", "W", "W", "W", "W", "W", "W", "W", "N", "N", "N", "N", "N", "N", "N", "N", "N", "Zn", "Zn", "Zn", "Zn", "Te", "Te", "Te", "Te", "Zn", "Zn", "Zn", "Zn", "Te", "Te", "Te", "Te", "Zn", "Zn", "Zn", "Zn", "Te", "Te", "Te", "Te", "Zn", "Zn", "Zn", "Zn", "Te", "Te", "Te", "Te", "Zn", "Zn", "Zn", "Zn", "Te", "Te", "Te", "Te", "Zn", "Zn", "Zn", "Zn", "Te", "Te", "Te", "Te", "Zn", "Zn", "Zn", "Zn", "Te", "Te", "Te", "Te", "Zn", "Zn", "Zn", "Zn", "Te", "Te", "Te", "Te", "W", "W", "W", "W", "N", "N", "N", "N", "N", "N", "N", "N", "N", "W", "W", "W", "W", "W", "W", "W", "W", "W", "N", "N", "N", "N", "N", "N", "N", "N", "N", "W", "W", "W", "W", "W", "W", "W", "W", "W", "N", "N", "N", "N", "N", "N", "N", "N", "N", "W", "W", "W", "W", "W", "W", "W", "W", "W", "N", "N", "N", "N", "N", "N", "N", "N", "N"], "cartesian_positions_angstrom": [[7.216, 3.954, -16.46], [1.475, 3.952, -16.473], [7.22, 1.051, -16.441], [1.469, 1.05, -16.456], [7.221, 6.851, -16.437], [1.466, 6.848, -16.454], [4.345, 3.959, -16.409], [4.345, 1.048, -16.401], [4.343, 6.847, -16.395], [0.023, 2.511, -15.713], [0.023, 5.395, -15.699], [0.024, 8.272, -15.678], [5.745, 2.498, -15.649], [5.843, 8.275, -15.646], [2.84, 8.273, -15.656], [2.94, 2.498, -15.656], [5.756, 5.41, -15.643], [2.929, 5.409, -15.65], [1.434, 2.524, -14.022], [7.254, 2.524, -14.016], [1.431, 5.362, -14.013], [7.257, 5.363, -14.008], [1.493, 8.288, -14.014], [7.19, 8.291, -14.007], [4.344, 5.389, -13.969], [4.343, 2.459, -13.929], [0.02, 1.064, -13.353], [5.825, 3.953, -13.32], [2.863, 3.952, -13.324], [0.022, 6.829, -13.314], [0.021, 3.949, -13.314], [5.954, 1.18, -13.29], [2.734, 1.178, -13.296], [2.779, 6.696, -13.24], [5.908, 6.693, -13.235], [3.058, 2.132, -11.45], [5.602, 2.139, -11.442], [2.37, 6.51, -11.333], [6.287, 6.513, -11.321], [6.455, 4.29, -9.964], [2.203, 4.285, -9.973], [2.204, 0.042, -9.929], [6.447, 0.047, -9.924], [0.007, 4.319, -8.451], [0.003, 0.024, -8.419], [4.325, 4.347, -8.388], [4.324, 8.614, -8.348], [4.324, 6.471, -6.846], [4.324, 2.166, -6.881], [0.001, 6.487, -6.913], [0.001, 2.177, -6.895], [6.486, 2.162, -5.35], [6.486, 6.486, -5.35], [2.162, 2.162, -5.35], [2.162, 6.486, -5.35], [6.486, 4.324, -3.822], [6.486, 8.647, -3.822], [2.162, 4.324, -3.822], [2.162, 8.647, -3.822], [0.0, 0.0, -2.293], [0.0, 4.324, -2.293], [4.324, 0.0, -2.293], [4.324, 4.324, -2.293], [0.0, 2.162, -0.764], [0.0, 6.486, -0.764], [4.324, 2.162, -0.764], [4.324, 6.486, -0.764], [2.162, 6.486, 0.764], [2.162, 2.162, 0.764], [6.486, 6.486, 0.764], [6.486, 2.162, 0.764], [2.162, 8.647, 2.293], [2.162, 4.324, 2.293], [6.486, 8.647, 2.293], [6.486, 4.324, 2.293], [4.324, 4.324, 3.822], [4.324, 0.0, 3.822], [8.647, 4.324, 3.822], [8.647, 0.0, 3.822], [4.324, 6.486, 5.35], [4.324, 2.162, 5.35], [8.647, 6.486, 5.35], [8.647, 2.162, 5.35], [6.48, 2.156, 6.847], [6.493, 6.514, 6.838], [2.165, 2.09, 6.915], [2.156, 6.53, 6.905], [6.465, 4.343, 8.311], [6.597, 8.653, 8.369], [2.078, 4.314, 8.382], [2.113, 8.621, 8.577], [4.272, 4.469, 9.738], [4.448, 8.581, 9.808], [8.554, 4.235, 9.934], [8.512, 8.553, 10.277], [4.709, 2.284, 11.216], [4.478, 6.505, 11.482], [8.496, 6.224, 11.554], [0.032, 2.215, 11.583], [6.514, 2.594, 13.48], [6.454, 5.584, 13.514], [3.407, 2.489, 13.598], [3.554, 8.215, 13.596], [5.106, 4.031, 14.237], [7.743, 4.069, 14.25], [4.889, 1.124, 14.31], [2.208, 1.04, 14.292], [2.15, 7.034, 14.304], [2.166, 3.807, 14.31], [7.763, 1.263, 14.343], [7.793, 6.822, 14.363], [5.018, 6.917, 14.402], [0.669, 6.893, 15.552], [0.689, 3.987, 15.636], [0.603, 1.147, 15.648], [3.553, 4.007, 15.815], [6.405, 1.143, 15.833], [3.538, 6.851, 15.852], [6.427, 4.028, 15.839], [6.426, 6.938, 15.874], [3.531, 1.117, 15.906], [2.105, 5.432, 16.592], [7.832, 8.364, 16.629], [7.869, 2.61, 16.636], [2.063, 2.541, 16.645], [2.149, 8.332, 16.688], [4.982, 2.585, 16.681], [7.804, 5.442, 16.679], [4.926, 5.439, 16.695], [5.031, 8.357, 16.71], [6.43, 8.353, 18.322], [3.543, 8.312, 18.315], [0.663, 8.33, 18.224], [6.417, 2.576, 18.284], [3.525, 2.576, 18.293], [0.647, 2.568, 18.221], [6.402, 5.459, 18.297], [3.515, 5.432, 18.327], [0.644, 5.455, 18.21], [7.878, 6.9, 19.065], [4.96, 6.887, 19.12], [2.078, 6.879, 19.079], [7.87, 1.135, 19.07], [4.956, 1.135, 19.119], [2.093, 1.127, 19.087], [7.857, 4.011, 19.071], [4.972, 4.005, 19.11], [2.07, 4.006, 19.07], [6.413, 1.133, 20.726], [3.527, 1.146, 20.774], [0.649, 1.124, 20.684], [6.417, 4.009, 20.726], [3.527, 4.003, 20.743], [0.643, 4.009, 20.68], [6.417, 6.894, 20.719], [3.527, 6.858, 20.759], [0.648, 6.889, 20.688], [7.86, 8.333, 21.518], [4.957, 8.329, 21.558], [2.092, 8.326, 21.543], [7.857, 2.567, 21.533], [4.974, 2.575, 21.562], [2.071, 2.573, 21.541], [7.857, 5.447, 21.532], [4.976, 5.438, 21.557], [2.07, 5.437, 21.539]]}, "structure_relaxed_in_r2scan": {"lattice_angstrom": [[8.647, 0.0, 0.0], [0.0, 8.647, 0.0], [-0.823, -4.305, 39.7]], "species": ["W", "W", "W", "W", "W", "W", "W", "W", "W", "N", "N", "N", "N", "N", "N", "N", "N", "N", "W", "W", "W", "W", "W", "W", "W", "W", "N", "N", "N", "N", "N", "N", "N", "N", "N", "Zn", "Zn", "Zn", "Zn", "Te", "Te", "Te", "Te", "Zn", "Zn", "Zn", "Zn", "Te", "Te", "Te", "Te", "Zn", "Zn", "Zn", "Zn", "Te", "Te", "Te", "Te", "Zn", "Zn", "Zn", "Zn", "Te", "Te", "Te", "Te", "Zn", "Zn", "Zn", "Zn", "Te", "Te", "Te", "Te", "Zn", "Zn", "Zn", "Zn", "Te", "Te", "Te", "Te", "Zn", "Zn", "Zn", "Zn", "Te", "Te", "Te", "Te", "Zn", "Zn", "Zn", "Zn", "Te", "Te", "Te", "Te", "W", "W", "W", "W", "N", "N", "N", "N", "N", "N", "N", "N", "N", "W", "W", "W", "W", "W", "W", "W", "W", "W", "N", "N", "N", "N", "N", "N", "N", "N", "N", "W", "W", "W", "W", "W", "W", "W", "W", "W", "N", "N", "N", "N", "N", "N", "N", "N", "N", "W", "W", "W", "W", "W", "W", "W", "W", "W", "N", "N", "N", "N", "N", "N", "N", "N", "N"], "cartesian_positions_angstrom": [[7.213, 3.98, -16.468], [1.476, 3.977, -16.495], [7.214, 1.08, -16.48], [1.473, 1.082, -16.489], [7.213, 6.873, -16.454], [1.461, 6.889, -16.487], [4.353, 3.983, -16.432], [4.348, 1.048, -16.398], [4.343, 6.91, -16.393], [0.023, 2.542, -15.738], [0.031, 5.417, -15.723], [0.032, 8.307, -15.701], [5.738, 2.536, -15.662], [5.863, 8.3, -15.64], [2.816, 8.297, -15.652], [2.923, 2.532, -15.665], [5.751, 5.438, -15.658], [2.906, 5.435, -15.666], [1.424, 2.561, -14.048], [7.26, 2.566, -14.04], [1.42, 5.41, -14.038], [7.258, 5.412, -14.035], [1.474, 8.311, -14.018], [7.202, 8.315, -14.01], [4.337, 5.383, -13.994], [4.341, 2.508, -13.95], [0.016, 1.106, -13.363], [5.822, 3.982, -13.316], [2.851, 3.981, -13.324], [0.019, 6.846, -13.305], [0.017, 3.991, -13.322], [5.974, 1.224, -13.302], [2.708, 1.22, -13.31], [2.743, 6.725, -13.25], [5.935, 6.725, -13.242], [3.07, 2.033, -11.437], [5.594, 2.037, -11.434], [2.432, 6.497, -11.331], [6.225, 6.496, -11.323], [6.452, 4.247, -10.011], [2.204, 4.246, -10.018], [2.211, 0.006, -9.899], [6.439, 0.006, -9.893], [0.006, 4.312, -8.49], [0.002, 0.0, -8.392], [4.326, 4.324, -8.422], [4.323, 8.597, -8.304], [4.324, 6.439, -6.843], [4.324, 2.164, -6.872], [0.001, 6.461, -6.914], [0.001, 2.177, -6.904], [6.486, 2.162, -5.35], [6.486, 6.486, -5.35], [2.162, 2.162, -5.35], [2.162, 6.486, -5.35], [6.486, 4.324, -3.822], [6.486, 8.647, -3.822], [2.162, 4.324, -3.822], [2.162, 8.647, -3.822], [0.0, 0.0, -2.293], [0.0, 4.324, -2.293], [4.324, 0.0, -2.293], [4.324, 4.324, -2.293], [0.0, 2.162, -0.764], [0.0, 6.486, -0.764], [4.324, 2.162, -0.764], [4.324, 6.486, -0.764], [2.162, 6.486, 0.764], [2.162, 2.162, 0.764], [6.486, 6.486, 0.764], [6.486, 2.162, 0.764], [2.162, 8.647, 2.293], [2.162, 4.324, 2.293], [6.486, 8.647, 2.293], [6.486, 4.324, 2.293], [4.324, 4.324, 3.822], [4.324, 0.0, 3.822], [8.647, 4.324, 3.822], [8.647, 0.0, 3.822], [4.324, 6.486, 5.35], [4.324, 2.162, 5.35], [8.647, 6.486, 5.35], [8.647, 2.162, 5.35], [6.48, 2.177, 6.849], [6.495, 6.521, 6.839], [2.164, 2.103, 6.928], [2.158, 6.532, 6.922], [6.464, 4.358, 8.311], [6.619, 8.666, 8.352], [2.077, 4.32, 8.397], [2.098, 8.633, 8.57], [4.277, 4.458, 9.763], [4.45, 8.606, 9.758], [8.533, 4.244, 9.951], [8.478, 8.537, 10.312], [4.777, 2.284, 11.218], [4.487, 6.561, 11.47], [8.532, 6.224, 11.583], [0.071, 2.211, 11.599], [6.533, 2.561, 13.482], [6.443, 5.595, 13.518], [3.402, 2.478, 13.571], [3.56, 8.218, 13.581], [5.098, 4.045, 14.214], [7.68, 4.062, 14.27], [4.895, 1.086, 14.287], [2.258, 1.02, 14.331], [2.17, 7.048, 14.336], [2.175, 3.803, 14.302], [7.753, 1.263, 14.345], [7.769, 6.783, 14.386], [5.007, 6.91, 14.386], [0.663, 6.899, 15.558], [0.672, 3.98, 15.677], [0.618, 1.132, 15.683], [3.542, 4.007, 15.796], [6.4, 1.12, 15.831], [3.55, 6.845, 15.868], [6.395, 4.013, 15.837], [6.401, 6.926, 15.886], [3.548, 1.109, 15.911], [2.11, 5.44, 16.593], [7.825, 8.338, 16.616], [7.858, 2.598, 16.633], [2.062, 2.536, 16.637], [2.228, 8.32, 16.729], [4.969, 2.575, 16.674], [7.738, 5.429, 16.707], [4.933, 5.426, 16.699], [5.008, 8.343, 16.72], [6.456, 8.35, 18.341], [3.565, 8.317, 18.343], [0.687, 8.321, 18.17], [6.41, 2.528, 18.285], [3.506, 2.573, 18.305], [0.632, 2.559, 18.213], [6.372, 5.452, 18.317], [3.481, 5.427, 18.323], [0.631, 5.459, 18.177], [7.889, 6.894, 19.065], [4.922, 6.871, 19.157], [2.06, 6.878, 19.103], [7.905, 1.115, 19.073], [4.949, 1.129, 19.157], [2.069, 1.132, 19.112], [7.872, 3.99, 19.077], [4.965, 3.979, 19.136], [2.037, 4.0, 19.086], [6.401, 1.146, 20.726], [3.5, 1.15, 20.835], [0.64, 1.114, 20.718], [6.429, 4.017, 20.783], [3.529, 3.989, 20.771], [0.638, 4.01, 20.718], [6.384, 6.876, 20.743], [3.494, 6.844, 20.807], [0.631, 6.871, 20.717], [7.885, 8.329, 21.54], [4.951, 8.319, 21.608], [2.119, 8.314, 21.616], [7.841, 2.568, 21.577], [4.976, 2.58, 21.612], [2.043, 2.578, 21.591], [7.854, 5.446, 21.569], [4.951, 5.419, 21.616], [2.074, 5.409, 21.601]]}}, {"contact_face": "(10-10)", "contact_strains_percent": [1.1, -0.4], "area_angstrom2": 74.8, "formula": "N54Te32W48Zn32", "electron_barrier_eV": 1.38, "hole_barrier_eV": 0.57, "interface_energy_J_per_m2": 0.29, "rough_electron_barriers_at_the_semiconductors_upper_and_lower_faces_from_the_field_in_its_middle_eV": [1.82, 0.95], "k_mesh": [4, 4, 1], "largest_force_eV_per_angstrom": 0.095, "relaxation_settled": true, "thickest_mixed_layer_angstrom": 0.0, "contact_atoms": 102, "contact_atoms_over_3.6_angstrom_from_the_semiconductors": 72, "structure_from_the_learned_potential": {"lattice_angstrom": [[8.647, 0.0, 0.0], [0.0, 8.647, 0.0], [-2.965, 2.978, 39.822]], "species": ["W", "W", "W", "W", "W", "W", "W", "W", "W", "N", "N", "N", "N", "N", "N", "N", "N", "N", "W", "W", "W", "W", "W", "W", "W", "W", "N", "N", "N", "N", "N", "N", "N", "N", "N", "Zn", "Zn", "Zn", "Zn", "Te", "Te", "Te", "Te", "Zn", "Zn", "Zn", "Zn", "Te", "Te", "Te", "Te", "Zn", "Zn", "Zn", "Zn", "Te", "Te", "Te", "Te", "Zn", "Zn", "Zn", "Zn", "Te", "Te", "Te", "Te", "Zn", "Zn", "Zn", "Zn", "Te", "Te", "Te", "Te", "Zn", "Zn", "Zn", "Zn", "Te", "Te", "Te", "Te", "Zn", "Zn", "Zn", "Zn", "Te", "Te", "Te", "Te", "Zn", "Zn", "Zn", "Te", "Te", "Te", "Te", "Zn", "W", "W", "W", "W", "N", "N", "N", "N", "N", "N", "N", "N", "N", "W", "W", "W", "W", "W", "W", "W", "W", "W", "N", "N", "N", "N", "N", "N", "N", "N", "N", "W", "W", "W", "W", "W", "W", "W", "W", "W", "N", "N", "N", "N", "N", "N", "N", "N", "N", "W", "W", "W", "W", "W", "W", "W", "W", "W", "N", "N", "N", "N", "N", "N", "N", "N", "N"], "cartesian_positions_angstrom": [[0.019, 6.841, -16.478], [0.02, 1.095, -16.456], [2.916, 6.841, -16.445], [5.772, 6.843, -16.444], [2.926, 1.084, -16.426], [5.762, 1.086, -16.425], [0.021, 3.964, -16.403], [2.919, 3.966, -16.387], [5.768, 3.968, -16.386], [7.23, 8.294, -15.699], [1.461, 8.29, -15.699], [1.47, 5.388, -15.666], [7.22, 5.387, -15.664], [4.344, 8.269, -15.644], [4.347, 5.47, -15.629], [4.345, 2.462, -15.625], [1.478, 2.555, -15.632], [7.212, 2.556, -15.63], [1.428, 6.868, -14.019], [7.262, 6.868, -14.019], [1.43, 1.058, -14.0], [7.261, 1.058, -14.001], [4.347, 1.114, -13.988], [1.456, 3.975, -13.973], [7.232, 3.975, -13.972], [4.347, 6.779, -13.949], [2.877, 8.292, -13.334], [5.813, 8.292, -13.334], [0.022, 5.416, -13.329], [0.02, 8.291, -13.306], [2.722, 5.524, -13.286], [5.97, 5.525, -13.282], [0.022, 2.506, -13.272], [2.776, 2.395, -13.228], [5.914, 2.392, -13.228], [3.061, 6.47, -11.462], [5.599, 6.472, -11.454], [2.378, 2.194, -11.322], [6.281, 2.203, -11.315], [6.449, 8.62, -9.978], [2.208, 8.611, -9.978], [2.206, 4.377, -9.926], [6.445, 4.383, -9.92], [0.003, 8.642, -8.457], [0.004, 4.35, -8.417], [4.327, 0.024, -8.388], [4.323, 4.295, -8.344], [4.324, 6.494, -6.881], [4.324, 2.149, -6.849], [0.001, 6.503, -6.897], [0.001, 2.161, -6.918], [6.486, 2.162, -5.35], [6.486, 6.486, -5.35], [2.162, 2.162, -5.35], [2.162, 6.486, -5.35], [6.486, 4.324, -3.822], [6.486, 8.647, -3.822], [2.162, 4.324, -3.822], [2.162, 8.647, -3.822], [0.0, 0.0, -2.293], [0.0, 4.324, -2.293], [4.324, 0.0, -2.293], [4.324, 4.324, -2.293], [0.0, 2.162, -0.764], [0.0, 6.486, -0.764], [4.324, 2.162, -0.764], [4.324, 6.486, -0.764], [2.162, 6.486, 0.764], [2.162, 2.162, 0.764], [6.486, 6.486, 0.764], [6.486, 2.162, 0.764], [2.162, 8.647, 2.293], [2.162, 4.324, 2.293], [6.486, 8.647, 2.293], [6.486, 4.324, 2.293], [4.324, 4.324, 3.822], [4.324, 0.0, 3.822], [8.647, 4.324, 3.822], [8.647, 0.0, 3.822], [4.324, 6.486, 5.35], [4.324, 2.162, 5.35], [8.647, 6.486, 5.35], [8.647, 2.162, 5.35], [6.473, 2.083, 6.899], [6.483, 6.653, 6.9], [2.171, 2.004, 6.884], [2.159, 6.587, 6.894], [2.168, 4.281, 8.302], [2.015, 8.615, 8.514], [6.688, 0.048, 8.523], [6.441, 4.372, 8.343], [4.355, 0.31, 9.607], [8.62, 3.737, 9.626], [4.314, 4.212, 9.907], [4.535, 6.669, 11.322], [3.824, 2.176, 11.409], [0.899, 5.781, 11.609], [8.204, 2.158, 11.633], [5.736, 2.449, 13.057], [2.796, 6.863, 13.67], [8.669, 3.911, 13.707], [5.67, 6.912, 13.743], [8.563, 6.952, 13.782], [1.389, 8.245, 14.449], [4.233, 8.232, 14.46], [7.125, 5.591, 14.481], [7.17, 2.732, 14.474], [7.102, 8.246, 14.484], [4.245, 5.593, 14.513], [1.279, 2.7, 14.493], [1.375, 5.579, 14.57], [4.346, 2.618, 14.587], [4.267, 1.182, 15.83], [1.358, 1.207, 15.828], [4.27, 4.026, 15.918], [7.154, 1.194, 15.894], [7.133, 4.072, 15.999], [1.397, 4.068, 16.051], [4.248, 6.929, 16.081], [1.359, 6.962, 16.105], [7.136, 6.942, 16.123], [2.82, 2.63, 16.799], [8.582, 8.441, 16.819], [2.81, 8.35, 16.849], [5.698, 8.372, 16.849], [8.581, 2.601, 16.818], [5.732, 2.64, 16.836], [5.701, 5.488, 16.87], [2.813, 5.506, 16.885], [8.577, 5.546, 16.906], [5.698, 6.947, 18.521], [5.699, 4.062, 18.48], [5.7, 1.179, 18.42], [2.813, 6.946, 18.527], [2.838, 4.055, 18.472], [2.823, 1.177, 18.405], [8.585, 6.964, 18.527], [8.585, 4.062, 18.455], [8.588, 1.19, 18.413], [7.146, 8.401, 19.285], [7.147, 5.512, 19.311], [7.149, 2.623, 19.262], [4.261, 8.398, 19.282], [4.263, 5.509, 19.309], [4.264, 2.609, 19.254], [1.378, 8.416, 19.277], [1.38, 5.499, 19.304], [1.386, 2.612, 19.252], [4.23, 6.946, 20.965], [4.262, 4.061, 20.911], [4.254, 1.182, 20.888], [1.379, 6.946, 20.943], [1.381, 4.058, 20.908], [1.381, 1.188, 20.886], [7.17, 6.946, 20.967], [7.146, 4.064, 20.916], [7.151, 1.184, 20.886], [5.704, 8.382, 21.733], [5.704, 5.513, 21.751], [5.705, 2.621, 21.708], [2.81, 8.4, 21.74], [2.813, 5.496, 21.757], [2.82, 2.624, 21.731], [8.599, 8.402, 21.738], [8.597, 5.494, 21.757], [8.592, 2.626, 21.73]]}, "structure_relaxed_in_r2scan": {"lattice_angstrom": [[8.647, 0.0, 0.0], [0.0, 8.647, 0.0], [-3.006, 2.811, 39.959]], "species": ["W", "W", "W", "W", "W", "W", "W", "W", "W", "N", "N", "N", "N", "N", "N", "N", "N", "N", "W", "W", "W", "W", "W", "W", "W", "W", "N", "N", "N", "N", "N", "N", "N", "N", "N", "Zn", "Zn", "Zn", "Zn", "Te", "Te", "Te", "Te", "Zn", "Zn", "Zn", "Zn", "Te", "Te", "Te", "Te", "Zn", "Zn", "Zn", "Zn", "Te", "Te", "Te", "Te", "Zn", "Zn", "Zn", "Zn", "Te", "Te", "Te", "Te", "Zn", "Zn", "Zn", "Zn", "Te", "Te", "Te", "Te", "Zn", "Zn", "Zn", "Zn", "Te", "Te", "Te", "Te", "Zn", "Zn", "Zn", "Zn", "Te", "Te", "Te", "Te", "Zn", "Zn", "Zn", "Te", "Te", "Te", "Te", "Zn", "W", "W", "W", "W", "N", "N", "N", "N", "N", "N", "N", "N", "N", "W", "W", "W", "W", "W", "W", "W", "W", "W", "N", "N", "N", "N", "N", "N", "N", "N", "N", "W", "W", "W", "W", "W", "W", "W", "W", "W", "N", "N", "N", "N", "N", "N", "N", "N", "N", "W", "W", "W", "W", "W", "W", "W", "W", "W", "N", "N", "N", "N", "N", "N", "N", "N", "N"], "cartesian_positions_angstrom": [[0.01, 6.892, -16.508], [0.004, 1.146, -16.487], [2.913, 6.92, -16.516], [5.758, 6.912, -16.503], [2.926, 1.169, -16.477], [5.752, 1.155, -16.476], [0.019, 4.008, -16.397], [2.925, 4.038, -16.394], [5.728, 4.04, -16.4], [7.218, 8.369, -15.739], [1.456, 8.352, -15.745], [1.461, 5.477, -15.68], [7.214, 5.506, -15.679], [4.336, 8.343, -15.694], [4.333, 5.574, -15.646], [4.336, 2.517, -15.637], [1.467, 2.591, -15.657], [7.197, 2.614, -15.655], [1.434, 6.944, -14.055], [7.242, 6.947, -14.055], [1.431, 1.115, -14.042], [7.247, 1.121, -14.033], [4.339, 1.166, -14.01], [1.418, 4.036, -14.0], [7.254, 4.037, -14.004], [4.335, 6.876, -13.972], [2.874, 8.357, -13.367], [5.801, 8.359, -13.366], [0.016, 5.513, -13.312], [0.016, 8.358, -13.333], [2.716, 5.63, -13.295], [5.958, 5.631, -13.299], [0.011, 2.556, -13.256], [2.76, 2.422, -13.251], [5.911, 2.425, -13.248], [3.062, 6.356, -11.426], [5.6, 6.354, -11.429], [2.426, 2.158, -11.342], [6.234, 2.158, -11.338], [6.455, 8.561, -10.026], [2.202, 8.562, -10.027], [2.217, 4.316, -9.91], [6.436, 4.317, -9.907], [0.005, 8.627, -8.486], [0.004, 4.32, -8.403], [4.327, -0.012, -8.427], [4.325, 4.261, -8.305], [4.324, 6.479, -6.88], [4.324, 2.101, -6.85], [0.001, 6.492, -6.911], [0.001, 2.134, -6.925], [6.486, 2.162, -5.35], [6.486, 6.486, -5.35], [2.162, 2.162, -5.35], [2.162, 6.486, -5.35], [6.486, 4.324, -3.822], [6.486, 8.647, -3.822], [2.162, 4.324, -3.822], [2.162, 8.647, -3.822], [0.0, 0.0, -2.293], [0.0, 4.324, -2.293], [4.324, 0.0, -2.293], [4.324, 4.324, -2.293], [0.0, 2.162, -0.764], [0.0, 6.486, -0.764], [4.324, 2.162, -0.764], [4.324, 6.486, -0.764], [2.162, 6.486, 0.764], [2.162, 2.162, 0.764], [6.486, 6.486, 0.764], [6.486, 2.162, 0.764], [2.162, 8.647, 2.293], [2.162, 4.324, 2.293], [6.486, 8.647, 2.293], [6.486, 4.324, 2.293], [4.324, 4.324, 3.822], [4.324, 0.0, 3.822], [8.647, 4.324, 3.822], [8.647, 0.0, 3.822], [4.324, 6.486, 5.35], [4.324, 2.162, 5.35], [8.647, 6.486, 5.35], [8.647, 2.162, 5.35], [6.496, 2.115, 6.92], [6.47, 6.682, 6.886], [2.164, 2.114, 6.874], [2.171, 6.663, 6.861], [2.241, 4.4, 8.302], [2.034, 8.702, 8.46], [6.711, 0.052, 8.52], [6.549, 4.434, 8.374], [4.374, 0.398, 9.495], [8.778, 4.278, 9.8], [4.392, 4.125, 9.818], [4.508, 6.602, 11.392], [3.853, 2.162, 11.379], [0.876, 6.761, 11.39], [8.225, 2.446, 11.536], [5.627, 2.427, 13.179], [2.783, 6.777, 13.706], [8.574, 3.742, 13.817], [5.618, 6.784, 13.785], [8.538, 6.768, 13.778], [1.348, 8.078, 14.542], [4.19, 8.115, 14.532], [7.061, 5.455, 14.53], [7.114, 2.577, 14.538], [7.084, 8.07, 14.534], [4.193, 5.514, 14.578], [1.225, 2.593, 14.589], [1.359, 5.448, 14.555], [4.272, 2.534, 14.659], [4.218, 1.102, 15.879], [1.298, 1.072, 15.902], [4.228, 3.931, 16.034], [7.117, 1.044, 15.961], [7.079, 3.945, 16.06], [1.366, 3.962, 16.106], [4.212, 6.825, 16.165], [1.336, 6.809, 16.152], [7.097, 6.808, 16.159], [2.79, 2.534, 16.874], [8.548, 8.259, 16.882], [2.764, 8.172, 16.94], [5.658, 8.233, 16.897], [8.524, 2.43, 16.86], [5.665, 2.556, 16.913], [5.656, 5.387, 16.939], [2.786, 5.396, 16.959], [8.542, 5.443, 16.96], [5.666, 6.827, 18.589], [5.67, 3.943, 18.553], [5.653, 1.048, 18.446], [2.772, 6.82, 18.617], [2.816, 3.93, 18.528], [2.805, 1.051, 18.426], [8.53, 6.864, 18.606], [8.526, 3.956, 18.481], [8.536, 1.062, 18.447], [7.094, 8.248, 19.398], [7.114, 5.357, 19.387], [7.117, 2.441, 19.294], [4.228, 8.356, 19.329], [4.233, 5.469, 19.428], [4.233, 2.53, 19.321], [1.336, 8.317, 19.351], [1.328, 5.355, 19.389], [1.339, 2.481, 19.287], [4.176, 6.856, 21.117], [4.206, 3.96, 20.975], [4.206, 1.076, 20.944], [1.337, 6.818, 21.057], [1.345, 3.912, 20.998], [1.331, 1.071, 20.967], [7.122, 6.867, 21.081], [7.097, 3.971, 21.017], [7.116, 1.098, 20.966], [5.648, 8.218, 21.882], [5.66, 5.41, 21.878], [5.656, 2.509, 21.782], [2.747, 8.22, 21.883], [2.758, 5.314, 21.853], [2.77, 2.45, 21.802], [8.557, 8.345, 21.834], [8.557, 5.457, 21.888], [8.54, 2.577, 21.82]]}}], "notes_on_the_results": {"notes": ["the search could add or remove atoms at the chemical potentials given, as if from a reservoir, and the interface energy includes what that gained; had the two crystals been their only source, with pure elements left over, the same cells would give 0.40 J/m², or less if those elements reacted in turn", "the calculated gap is 0.2 to 0.4 eV narrower than the measured one"]}, "run_times": ["structure search with the learned potential PET-MAD, 3 runs (79 to 166 atoms): 676 to 979 s each on 16 vCPUs (AMD EPYC).", "r²SCAN relaxation in our DFT code, 2 runs (166 atoms): 565 to 2,578 s each on 16 vCPUs (Intel Xeon).", "r²SCAN single point in our DFT code (166 atoms): 465 s on 60 vCPUs (AMD EPYC).", "r²SCAN single point in our DFT code (166 atoms): 204 s on 60 vCPUs (Intel Xeon)."]}